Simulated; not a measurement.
{"formula": "Hf2Ni12P7", "space_group": "P-6", "property": "relaxed structure and formation energy", "method": {"name": "r²SCAN", "program": "dft", "known_error": "On compounds other than oxides and halides in our tests, it missed measured formation enthalpies by 0.06 eV per atom and volumes by 1.6% on average. Its competing phases and elements may have used any of our builds. Put on one zero, their energies agreed within 0.13 meV per atom in nine of ten, but about one magnetic run in fifty ended in another state."}, "notes": ["A learned potential took the relaxation's first steps, and DFT finished it. No distortion of lower symmetry was looked for, except any that an order of spins or orbitals brings, so the crystal may be unstable against one.", "The values with spin–orbit coupling rest on a further run, with no atom moved. All the others leave it out.", "The hull is built from a list of measured and predicted phases of these elements, in the same method. Most of those were relaxed by a learned potential and then loosely by DFT, which in a few left the potential's cell as it was.", "In our tests the cohesive energies of 22 transition metals missed by 0.4 eV per atom on average, and a compound carries its elements' errors in proportion.", "The states at the Fermi level are averaged over about 0.1 eV.", "A label such as Hf1 counts that element's sites, in the structure's order.", "The formation energy is relative to hcp Hf, ferromagnetic fcc Ni and black P (measured enthalpies usually start from red P or else from white P, which lies higher).", "Our list of phases has no other structure of this formula, so none was compared."], "values": {"formation_energy_eV_per_atom": -0.741, "energy_above_hull_meV_per_atom": 0, "cohesive_energy_eV_per_atom": 5.13, "band_gap_eV": 0.0, "states_at_fermi_level_per_eV_per_atom": 0.33, "unenhanced_sommerfeld_coefficient_mJ_per_K2_per_mol_of_atoms": 0.78, "density_g_per_cm3": 8.66, "volume_Å3_per_atom": 11.67, "magnetic_order": "none", "formation_energy_with_spin_orbit_eV_per_atom": -0.739, "band_gap_with_spin_orbit_eV": 0.0, "states_at_fermi_level_with_spin_orbit_per_eV_per_atom": 0.33, "dimensions_of_bonding": 3, "is_polar": false, "nearest_neighbours_Å": {"Ni–P": 2.15, "Hf–P": 2.76}, "neighbours": {"Hf1": "6 P at 2.76 Å, 12 Ni (6 at 2.93, 3 at 3.02 and 3 at 3.19 Å) and 2 Hf at 3.55 Å [HfP₆ trigonal prism]", "Hf2": "6 P at 2.76 Å, 9 Ni (6 at 2.87 and 3 at 3.06 Å) and 2 Hf at 3.55 Å [HfP₆ trigonal prism; 3 more Ni at 3.46 Å]", "Ni1 and Ni3": "4 P at 2.16 to 2.32 Å, 5 Ni at 2.51 to 2.72 Å and 3 Hf at 2.87 to 3.19 Å [NiP₄ tetrahedron, angles 100 to 113°]", "Ni2": "4 P (1 at 2.15, 1 at 2.21 and 2 at 2.26 Å), 7 Ni at 2.51 to 2.67 Å and 1 Hf at 3.02 Å [NiP₄ tetrahedron, angles 98 to 115°]", "Ni4": "5 P (1 at 2.28, 2 at 2.46 and 2 at 2.50 Å) and 9 Ni at 2.63 to 2.96 Å", "P1": "9 Ni (3 at 2.15 and 6 at 2.46 Å) [PNi₉ tricapped trigonal prism]", "P2": "7 Ni at 2.16 to 2.50 Å and 2 Hf at 2.76 Å", "P3": "7 Ni at 2.18 to 2.32 Å and 2 Hf at 2.76 Å"}, "lowest_mixture_of_other_formulas": [{"formula": "Ni2P", "space_group": "Fm-3m", "share_of_atoms": 0.524, "formation_energy_eV_per_atom": -0.524, "structure_is_from": "Alexandria"}, {"formula": "Hf2Ni3P3", "space_group": "Pnma", "share_of_atoms": 0.254, "formation_energy_eV_per_atom": -1.064, "structure_is_from": "the Materials Project"}, {"formula": "HfNi4P2", "space_group": "P4_2/mnm", "share_of_atoms": 0.222, "formation_energy_eV_per_atom": -0.801, "structure_is_from": "the Materials Project"}], "energy_above_that_mixture_meV_per_atom": -18}, "structure": {"cell": {"a": 8.929, "c": 3.55}, "sites": [["Hf", "1a", 0, 0, 0], ["Hf", "1d", "1/3", "2/3", 0.5], ["Ni", "3j", 0.1018, 0.3966, 0], ["Ni", "3j", 0.3896, 0.2139, 0], ["Ni", "3k", 0.0543, 0.7704, 0.5], ["Ni", "3k", 0.5385, 0.1134, 0.5], ["P", "1e", "2/3", "1/3", 0], ["P", "3j", 0.0798, 0.6272, 0], ["P", "3k", 0.2555, 0.0426, 0.5]], "relaxed_in": "r²SCAN", "before_relaxation": {"source": "a calculated one from the Materials Cloud three-dimensional crystals database, as copied in the data set Massive Atomic Diversity", "space_group": "P-6", "cell": {"a": 8.898, "c": 3.535}, "sites": [["Hf", "1a", 0, 0, 0], ["Hf", "1d", "1/3", "2/3", 0.5], ["Ni", "3j", 0.1025, 0.3954, 0], ["Ni", "3j", 0.3894, 0.2128, 0], ["Ni", "3k", 0.0534, 0.7687, 0.5], ["Ni", "3k", 0.5385, 0.1125, 0.5], ["P", "1e", "2/3", "1/3", 0], ["P", "3j", 0.0786, 0.6253, 0], ["P", "3k", 0.2547, 0.0417, 0.5]]}}, "notes_on_the_results": {"notes": ["Through its 6 P, each Hf shares faces with 2 Hf, edges with 12 Ni, and corners with 18 Ni. Through their 4 P, Ni1 and Ni3 each share edges with 3 Hf and 5 Ni, and corners with 2 Hf and 14 Ni (Ni–P–Ni 100 to 143°). Through its 4 P, Ni2 shares edges with 1 Hf and 7 Ni, and corners with 4 Hf and 12 Ni (Ni–P–Ni 104 to 143°). Through its 5 P, Ni4 shares edges with 1 Hf and 11 Ni, and corners with 4 Hf and 12 Ni (Ni–P–Ni 111 to 139°).", "The Ni₂P in the mixture lies 33 meV per atom below a measured form, which is in space group P-62m (COD 1537576).", "The relaxed crystal is itself among the listed phases, one built by analogy with a form of Zr₂Ni₁₂P₇.", "No lower state came from starting with parallel spins."]}, "run_times": {"relaxation_and_ground_state": ["The learned potential PET-OMat, first guess at the structure, which DFT may not use (21 atoms): 13 s on 4 vCPUs (AMD EPYC).", "r²SCAN single point, 2 runs (21 atoms): 29 s (160 k-points, light settings) and 40 s (63 k-points, spin-polarised) on 4 vCPUs (AMD EPYC).", "r²SCAN single point, 3 runs (21 atoms): from 15 s to 25 s (both of those: 160 k-points, spin-polarised, light settings) on 16 vCPUs (AMD EPYC), summing to 61 s.", "r²SCAN relaxation (21 atoms, 275 k-points, 4 steps): 26 s on 16 vCPUs (AMD EPYC).", "r²SCAN single point with band energies (21 atoms, 275 k-points, bands at 144 k-points): 41 s on 16 vCPUs (AMD EPYC).", "r²SCAN single point with density of states (21 atoms, 128 k-points, 1,024-point k-mesh for the density of states): 29 s on 16 vCPUs (AMD EPYC).", "r²SCAN+SOC single point with density of states (21 atoms, 128 k-points, 1,024-point k-mesh for the density of states): 1.7 min on 16 vCPUs (AMD EPYC).", "Together these used 75 vCPU-minutes."]}}